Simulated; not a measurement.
{"formula": "Ba6Pt2P", "space_group": "C2/m", "property": "one free layer's structure and bands, and the energy to peel it off the crystal", "method": {"name": "r²SCAN+rVV10", "program": "dft", "known_error": "In our tests its exfoliation energies lay within the wide scatter of measurements for three crystals and 35% under the one measurement for a fourth, and of gapless layers only graphene has been compared, whose work function it put 0.3 eV too low."}, "notes": ["The layer's values leave out spin–orbit coupling.", "The layer was relaxed with about 14 Å of vacuum between its images, keeping its symmetry, and wasn't tested for distortions or unstable vibrations. Its cell is converged to about 0.3% by its stress, with any steps made between relaxations in fixed cells.", "The space group and the ground state are the bulk crystal's, as are the sizes of the errors in the later notes, though their warnings about the method hold for the layer too."], "caution": "Some of these results are doubtful; see the notes after them.", "structure": {"free_layer": {"layer_group_in_its_standard_setting": "c2/m11", "cell": {"a": 4.616, "b": 12.204, "gamma": 100.9}, "columns": ["element", "x", "y", "height_Å"], "atoms": [["Ba", 0.5583, 0.1167, -1.651], ["Ba", 0.2239, 0.4478, -1.632], ["Ba", 0.8864, 0.7729, -1.618], ["Ba", 0.1136, 0.2271, 1.618], ["Ba", 0.7761, 0.5522, 1.632], ["Ba", 0.4417, 0.8833, 1.651], ["Pt", 0.6672, 0.3343, -0.027], ["Pt", 0.3328, 0.6657, 0.027], ["P", 0.0, 0.0, 0.0]], "relaxed_in": "r²SCAN+rVV10"}, "bulk_crystal": {"cell": {"a": 19.955, "b": 4.58, "c": 9.402, "beta": 103.93}, "sites": [["Ba", "4i", 0.1623, 0, 0.1072], ["Ba", "4i", 0.1733, 0, 0.5668], ["Ba", "4i", 0.494, 0, 0.7658], ["Pt", "4i", 0.3332, 0, 0.6624], ["P", "2a", 0, 0, 0]], "relaxed_in": "r²SCAN+rVV10", "starting_structure": "a calculated one from the Alexandria database"}}, "values": {"exfoliation_energy_meV_per_Å2": 32.2, "exfoliation_energy_meV_per_atom": 196, "layer_band_gap_eV": 0.0, "layer_states_at_fermi_level_per_eV_per_atom": 0.55, "layer_work_function_eV": 2.65, "layer_magnetic_order": "none", "layer_thickness_between_outermost_nuclei_Å": 3.3, "layer_strain_when_freed_percent": {"least": 0.3, "greatest": 0.8}, "layer_spacing_in_the_crystal_Å": 7.62, "shortest_contact_between_layers_Å": 4.98}, "ground_state": {"method": "r²SCAN+rVV10", "program": "dft", "energy_above_hull_meV_per_atom": 35, "magnetic_order": "none"}, "notes_on_the_results": {"notes": ["Those differ slightly, which adds to the error of any difference between the runs, and can by itself fail a check.", "The shortest contact between the crystal's layers is Ba–Ba, which may be partly a chemical bond, unlike those in the van der Waals crystals of our tests."]}, "run_times": {"this_property": ["r²SCAN+rVV10 single point, 10 runs (9 atoms, 540 k-points): 29 to 42 s each on 16 vCPUs (AMD EPYC), summing to 6.0 min.", "r²SCAN+rVV10 single point, 4 runs (9 atoms, 60 k-points, cell with vacuum): from 31 s to 2.7 min (spin-polarised) on 16 vCPUs (AMD EPYC), summing to 6.2 min.", "r²SCAN+rVV10 relaxation in a fixed cell, 4 runs (9 atoms, 60 k-points, cell with vacuum): from 85 s (4 steps) to 1.8 min (5 steps) on 16 vCPUs (AMD EPYC), summing to 6.3 min.", "r²SCAN+rVV10 single point with band energies (9 atoms, 60 k-points, bands at 88 k-points, cell with vacuum): 46 s on 16 vCPUs (AMD EPYC).", "Together these used 5.2 vCPU-hours."]}}